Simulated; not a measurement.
{"formula": "HfNb2Mo8", "space_group": "C2/m", "property": "orbital make-up of the electronic states", "method": {"name": "r²SCAN, with Löwdin's projections of the states", "program": "our DFT code", "known_error": "In our tests on 61 crystals, our DFT code and VASP agreed within 0.05 eV on a centre and 1 point on a share nine times in ten, but another choice of orbitals often changes a share by 10 to 60% of itself, and typically moves a centre by 0.1 eV, or by 0.3 for an early metal's d and 0.7 for a metal's p."}, "notes": ["Our DFT code projects the states on free atoms' orbitals, made orthogonal by Löwdin's method, and our own script averages over energy, so counts and shares are approximate.", "A shell's centre is the mean energy of the middle 80% of its filled states, over all its element's atoms, and its marks are the means around their 10% and 90% points. Its count includes its share of the bonds, so a formally empty shell has one too.", "Energies are from the Fermi level, and states are counted down to −17 eV. A shell may have gaps between its marks, so its centre is a mean and needn't be a level. Weight in a distant band can pull a mark far out, and the centre too.", "Densities of states are of both spins, and are converged to about 5%, except beside narrow peaks and in dips. Those at the Fermi level are averaged over about 0.1 eV, so beside a steep edge they take in its tail.", "The rest of the states lies in shells that aren't named, such as most elements' outer s, or in no orbital, as between the atoms. Most metals' empty p shells aren't projected on, so their neighbours' counts and shares take in part of that weight.", "These states are calculated without spin–orbit coupling, which would split Hf 5d."], "values": {"filled_shells": {"Hf 5d": {"electrons_per_atom": 3.0, "centre_eV": -2.15, "lower_mark_eV": -4.1, "upper_mark_eV": -0.5}, "Nb 4d": {"electrons_per_atom": 4.2, "centre_eV": -2.25, "lower_mark_eV": -4.1, "upper_mark_eV": -0.6}, "Mo 4d": {"electrons_per_atom": 5.2, "centre_eV": -2.41, "lower_mark_eV": -4.1, "upper_mark_eV": -0.8}}, "states_at_the_fermi_level_per_eV_per_atom": 0.49, "mean_states_per_eV_per_atom_in_ranges_from_the_fermi_level": {"−1.5 to 0 eV": 1.07, "−0.3 to 0 eV": 0.56, "0 to 0.3 eV": 0.52, "0 to 1.5 eV": 0.66}, "shares_at_the_fermi_level_percent": {"Mo 4d": 59, "Nb 4d": 16, "Hf 5d": 7, "the rest": 18}, "states_at_the_fermi_level_per_eV_per_atom_of_its_element": {"Hf 5d": 0.37, "Nb 4d": 0.42, "Mo 4d": 0.4}}, "structure": {"cell": {"a": 16.355, "b": 3.195, "c": 7.163, "beta": 105.24}, "sites": [["Hf", "2a", 0, 0, 0], ["Nb", "4i", 0.2724, 0, 0.3576], ["Mo", "4i", 0.0894, 0, 0.4528], ["Mo", "4i", 0.1801, 0, 0.9116], ["Mo", "4i", 0.3608, 0, 0.8155], ["Mo", "4i", 0.453, 0, 0.2819]], "relaxed_in": "r²SCAN", "starting_structure": "a calculated one from the Alexandria database"}, "ground_state": {"method": "r²SCAN", "program": "our DFT code", "energy_above_hull_meV_per_atom": 39, "magnetic_order": "none"}, "notes_on_the_results": {"notes": ["Within 1.5 eV of the Fermi level the density of states, per eV and atom and averaged over about 0.1 eV, is highest (1.59) at −1.15 eV. It stays above half of that from −2.88 to −0.48 eV, which reaches beyond those 1.5 eV. Within 1.5 eV of the Fermi level it is lowest (0.48) at +0.55 eV."]}, "run_times": {"this_property": ["Our DFT code, r²SCAN single point with density of states (11 atoms, 605 k-points, 4,410-point k-mesh for the density of states): 1.9 min on 16 vCPUs (AMD EPYC)."]}}